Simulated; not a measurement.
{"formula": "CsGaGeO4", "space_group": "P6_3", "property": "orbital make-up of the electronic states", "method": {"name": "r²SCAN, with Löwdin's projections of the states", "program": "our DFT code", "known_error": "In our tests on 61 crystals, our DFT code and VASP agreed within 0.05 eV on a centre and 1 point on a share nine times in ten, but another choice of orbitals often changes a share by 10 to 60% of itself, and typically moves a centre by 0.1 eV, or by 0.3 for an early metal's d and 0.7 for a metal's p."}, "notes": ["Our DFT code projects the states on free atoms' orbitals, made orthogonal by Löwdin's method, and our own script averages over energy, so counts and shares are approximate.", "A shell's centre is the mean energy of the middle 80% of its filled states, over all its element's atoms, and its marks are the means around their 10% and 90% points. Its count includes its share of the bonds, so a formally empty shell has one too.", "What a shell has below the lowest energy that is counted, as in the 2s bands of N, O and F, is left out, so its count can be short.", "Energies are from the valence-band top, and states are counted down to −12 eV, or −17 for Cs 5p, Ga 4s and Ge 4s. A shell may have gaps between its marks, so its centre is a mean and needn't be a level. Weight in a distant band can pull a mark far out, and the centre too.", "The shares of the highest filled and the lowest empty state are means over any states that are degenerate with them. Those within 0.3 eV can differ, since a flatter band nearby can outweigh that state.", "The empty d shell of Cs isn't projected on, so the other atoms' shares take in part of that weight.", "These states are calculated without spin–orbit coupling, which would split Cs 5p.", "The remaining notes are on the crystal's structure and ground state.", "The gap in r²SCAN is typically 20 to 30% too narrow, by our tests."], "caution": "Some of these results are doubtful; see the notes after them.", "values": {"filled_shells": {"Cs 5p": {"electrons_per_atom": 5.9, "centre_eV": -5.67, "lower_mark_eV": -5.9, "upper_mark_eV": -4.3}, "Ga 4s": {"electrons_per_atom": 0.4, "centre_eV": -5.95, "lower_mark_eV": -7.6, "upper_mark_eV": -3.3}, "Ga 4p": {"electrons_per_atom": 0.8, "centre_eV": -3.36, "lower_mark_eV": -6.1, "upper_mark_eV": -1.2}, "Ge 4s": {"electrons_per_atom": 0.5, "centre_eV": -6.85, "lower_mark_eV": -9.1, "upper_mark_eV": -4.7}, "Ge 4p": {"electrons_per_atom": 1.0, "centre_eV": -3.54, "lower_mark_eV": -5.6, "upper_mark_eV": -1.4}, "O 2p": {"electrons_per_atom": 5.1, "centre_eV": -1.67, "lower_mark_eV": -5.2, "upper_mark_eV": -0.2}}, "shares_within_0.3_eV_of_the_valence_band_top_percent": {"O 2p": 97, "the rest": 3}, "shares_within_0.3_eV_of_the_conduction_band_bottom_percent": {"Ga 4s": 15, "Ge 4s": 13, "O 2p": 11, "Ga 4p": 1, "the rest": 61}, "shares_of_the_highest_filled_state_percent": {"O 2p": 98, "the rest": 2}, "shares_of_the_lowest_empty_state_percent": {"Ga 4s": 15, "Ge 4s": 12, "O 2p": 9, "the rest": 64}}, "structure": {"cell": {"a": 5.508, "c": 9.316}, "sites": [["Cs", "2a", 0, 0, 0], ["Ga", "2b", "1/3", "2/3", 0.1901], ["Ge", "2b", "1/3", "2/3", 0.8064], ["O", "2b", "1/3", "2/3", 0.9934], ["O", "6c", 0.01, 0.6168, 0.7478]], "relaxed_in": "r²SCAN", "starting_structure": "a calculated one, made by putting other elements into a structure from the Materials Project or the Crystallography Open Database and relaxing it with the learned potential PET-OMat"}, "ground_state": {"method": "r²SCAN", "program": "our DFT code", "energy_above_hull_meV_per_atom": 16, "magnetic_order": "none"}, "notes_on_the_results": {"notes": ["The highest energy at which Cs 5p holds most of the states is −5.37 eV, with no empty range between that and the next filled states.", "The rest of the states lies in shells that aren't named, such as most elements' outer s, or in no orbital, as between the atoms. At the conduction-band bottom it is so large that the named shells are a poor description. Most metals' empty p shells aren't projected on, so their neighbours' counts and shares take in part of that weight."]}, "run_times": {"this_property": ["Our DFT code, r²SCAN single point with density of states (14 atoms, 108 k-points, 864-point k-mesh for the density of states): 36 s on 16 vCPUs (Intel Xeon)."]}}